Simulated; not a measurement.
{"formula": "Rb2CuIrCl6", "space_group": "P-3m1", "property": "effective masses", "method": {"name": "r²SCAN+rVV10 without spin–orbit coupling or phonons, as the bare bands' conductivity masses, averaged over each edge's carriers at 300 K", "program": "The DFT code and BoltzTraP2 26.3.1"}, "notes": ["A carrier's mass is the harmonic mean over directions.", "The distance to the next band is the least at one k-point, among the states within 0.1 eV of the edge.", "Spin–orbit coupling on its heavy atoms can change the masses markedly.", "Values are capped at 50 mₑ. A heavier mass is only rough, and the interpolation's noise can make it far too light.", "The remaining notes are on the crystal's structure and ground state.", "r²SCAN binds monovalent Cu in halides too weakly against divalent Cu and the metal, by 0.3 to 0.5 eV for each Cu atom in our tests against measurement. So it makes the real CuCl, CuBr and CuI unstable, and halides with less Cu too stable.", "r²SCAN+rVV10 puts Cu's and Ag's filled d levels too high, so such a compound's gap is typically 1 to 2 eV too narrow, and can close."], "caution": "Some of these results are doubtful; see the notes after them.", "structure": {"cell": {"a": 6.889, "c": 5.929}, "sites": [["Rb", "2d", "1/3", "2/3", 0.259], ["Cu", "1a", 0, 0, 0], ["Ir", "1b", 0, 0, 0.5], ["Cl", "6i", 0.1619, 0.8381, 0.7316]], "relaxed_in": "r²SCAN+rVV10", "starting_structure": "a calculated one, made by putting other elements into a structure from the Materials Project or the Crystallography Open Database and relaxing it with the learned potential PET-OMat"}, "values": {"electron_mass_mₑ": 1.3, "electron_masses_by_direction_mₑ": {"in the ab plane": 0.98, "along c": 3.6}, "electron_density_of_states_mass_mₑ": 2.9, "effective_density_of_conduction_states_at_300_K_per_cm3": 1.2e+20, "conduction_bottom_at": "L", "distance_to_the_next_conduction_band_eV": 0.41, "hole_mass_mₑ": 20, "hole_masses_by_direction_mₑ": {"in the ab plane": 15, "along c": "over 50"}, "hole_density_of_states_mass_mₑ": 28, "effective_density_of_valence_states_at_300_K_per_cm3": 3.8e+21, "valence_top_at": "M", "distance_to_the_next_valence_band_eV": 0.0}, "ground_state": {"method": "r²SCAN+rVV10", "program": "dft", "energy_above_hull_meV_per_atom": 35, "magnetic_order": "none"}, "notes_on_the_results": {"notes": ["Holes, whose edge lies at M: 14.9 mₑ in the ab plane and 83 along c, with a harmonic mean of 20.5. Their density-of-states mass, with all bands and valleys, is 28.3 mₑ. At the edge's own wavevector, the next band lies 0.11 eV lower. Among the states within 0.1 eV of the edge, that vertical distance falls to zero.", "The gap of these bands, 1.09 eV, is well under HSE06's with spin–orbit coupling, 2.58, so their edges may be other states than the real ones, or have other shapes."], "on_the_method": {"known_error": "We have no test on bands as narrow as its holes', whose masses depend strongly on the functional, and whose real carriers often hop as small polarons."}}, "run_times": {"this_property": ["r²SCAN+rVV10 single point with band energies (10 atoms, 48 k-points, bands at 37 k-points): 17 s on 4 vCPUs (Intel Xeon).", "r²SCAN+rVV10 single point with band energies, 4 runs (10 atoms, 48 k-points): from 13 s (bands at 190 k-points) to 21 s (bands at 320 k-points) on 16 vCPUs (Intel Xeon), summing to 63 s.", "BoltzTraP2, band interpolation and Boltzmann transport (10 atoms, 5 bands, 409 irreducible k-points): 4 s on 4 vCPUs (AMD EPYC).", "Together these used 18 vCPU-minutes."]}}